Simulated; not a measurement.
{"fragment": "Al(CH3)ClF", "formula": "AlCH3ClF", "face": "RuAl(100)", "about": "Part of a network of reactions for the thermal atomic layer deposition of RuAl on itself. The slab was cut from the crystal at rev-vdW-DF2's lattice (a = 2.993 Å), and is 8.8 Å thick, with its lowest 57% of atoms held and Al outermost. In rev-vdW-DF2 it had the lowest surface energy of 8 endings of 5 low-index faces that aren't polar, each in its smallest cell, at chemical potentials midway between those of the film's equilibria with its two neighbouring solids. In rev-vdW-DF2's tests of this slab with Cl, CO and an adatom, a finer k-mesh than the energies' moved an energy of adsorption by up to 0.02 eV (0.9%), a wider cell (where the site was the same) by 0.02 eV (0.9%), and more held layers by 0.02 eV (1.2%), where the percentages are of those energies' mean size.", "method": "Plane-wave PAW DFT. rev-vdW-DF2 made the structures and vibrations, from starts that learned potentials proposed, and r²SCAN+rVV10, optB88-vdW and RPBE are single points on those structures. optB88-vdW is close kin to rev-vdW-DF2, so their agreement shows little, and RPBE has no dispersion, so it binds large fragments too weakly. A star marks what is adsorbed. Each fragment is alone in its cell on a clean face, where a film that grows is crowded and rough. Energies are electronic, with no zero-point energy unless they say so. The slab is Al48Ru36, with its lowest 48 atoms held, in a cell of 1.07 nm² by 27.5 Å, with a dipole correction. Its k-mesh is 2×2 shifted for structures and 3×3 for energies, which are extrapolated from a Gaussian smearing of 0.2 eV. Each energy had a search for lower electronic states. rev-vdW-DF2's also tested for a magnet, and the other methods have spin only where it found one. Free molecules and solids were relaxed in rev-vdW-DF2 too, in cells and meshes of their own, and each method has one cutoff for them and the slab. Atoms count as bonded within 1.22 times the sum of their covalent radii plus 0.1 Å, and hollows of different stacking aren't told apart. Wavenumbers are with the slab held still, so by the reduced mass the stretch of a bond to one of its atoms is too low, by up to about half where that atom is much the lighter.", "search": "The learned potential PET-MAD relaxed 56 starts, which were made by docking it at random sites. It then tried 32 changes to the lowest. Another learned potential relaxed 96 more starts. DFT relaxed 4 of the proposed structures.", "known_errors": ["Against 9 binding energies of H, O and small molecules on Ru, Rh and Ir, derived from measurements, the mean absolute error was 0.33 eV (29% of the mean size) in rev-vdW-DF2, 0.49 (43%) in r²SCAN+rVV10, 0.33 (29%) in optB88-vdW and 0.29 (25%) in RPBE. In rev-vdW-DF2, all of them were too strong. RPBE's error is mostly that of NH₃ and two alkanes, which it binds too weakly or not at all. In rev-vdW-DF2, 7 differences between them of over 0.2 eV (0.61 on average) were 25% off, and 100% had the right sign. So rev-vdW-DF2 missed our pass mark (0.2 eV and 25%, with differences under 50% off and 85% right in sign). Trends between faces are barely tested. No measured case had a halogen, a precursor or a large ligand, or was on Mo or a compound.", "In all 26 whole reactions that were checked against tabulated enthalpies (of metal halides, carbonyls and RuO₄), all four methods put the way from the gaseous precursor to the film too far uphill, by a mean 1.6 to 1.9 eV a molecule (47% to 57% of the mean size). Their spread doesn't show this error, and how it's shared among the steps is unknown.", "A random 75 early fragments were searched again, about three times as hard and from another seed. In rev-vdW-DF2 that found a state over 0.1 eV lower (3% of a mean formation energy) in 6 of them, by at most 0.8 eV. The larger ones among them had had about 50 to 65 starts on PET-MAD, where later ones have 112."], "first_starts_that_became_something_else_on_PET-MAD": {"Al(CH3)Cl* + F*": 1, "Al(CH3)F* + Cl*": 1}, "adsorption_energy_eV": {"reaction": "Al(CH3)ClF(g) → Al(CH3)ClF*", "rev-vdW-DF2": -2.32, "r²SCAN+rVV10": -2.54, "optB88-vdW": -2.38, "RPBE": -1.56, "range": "0.98 eV, 45% of their mean size (0.22 eV without RPBE)", "signs": "agree"}, "formation_energy_eV": {"reaction": "Al(solid) + CH4(g) + HCl(g) + HF(g) → Al(CH3)ClF* + 1.5 H2(g)", "rev-vdW-DF2": -4.11, "r²SCAN+rVV10": -4.33, "optB88-vdW": -4.44, "RPBE": -3.21, "range": "1.23 eV, 31% of their mean size (0.33 eV without RPBE)", "signs": "agree"}, "desorption": {"about": "Whole, by detailed balance with an ideal gas, assuming that every collision sticks with no barrier, on 15 sites a nm². It may react sooner. The adsorbate's atoms vibrate harmonically on a rigid slab, with imaginary modes and those under 50 cm⁻¹ raised to that, which understates the entropy of what is loosely bound.", "°C": [200, 300, 400], "rev-vdW-DF2_zero_point_change_on_adsorbing_eV": 0.02, "free_energy_of_adsorption_at_10_Pa_eV": {"rev-vdW-DF2": [-0.91, -0.62, -0.34], "r²SCAN+rVV10": [-1.13, -0.84, -0.56], "optB88-vdW": [-0.97, -0.68, -0.4], "RPBE": [-0.15, 0.14, 0.42]}, "log10_rate_constant_per_s": {"rev-vdW-DF2": [-5.7, -1.6, 1.3], "r²SCAN+rVV10": [-8.1, -3.5, -0.4], "optB88-vdW": [-6.4, -2.1, 0.8], "RPBE": [2.4, 5.1, 7.0], "range": [10.5, 8.6, 7.4], "range_without_RPBE": [2.4, 1.9, 1.7]}}, "in_rev-vdW-DF2": {"bonded": "Al to 4 Al and 1 Ru; Cl to 1 Al; F to 1 Al", "bonds_to_the_slab_Å": {"Al1–Ru(s)": [2.57], "Al1–Al(s)": [2.7, 2.81, 2.88, 2.98], "Cl6–Al(s)": [2.41], "F7–Al(s)": [1.87]}, "own_bonds_Å": {"Al1–C2": 1.97, "C2–H3": 1.1, "C2–H4": 1.1, "C2–H5": 1.1, "Al1–Cl6": 2.32, "Al1–F7": 1.85}, "bader_charge_e": -0.43, "bader_charges_e": {"Al1": 2.15, "C2": -0.71, "H3": -0.01, "H4": 0.01, "H5": -0.02, "Cl6": -0.89, "F7": -0.96}, "work_function_eV": {"clean": 3.36, "with_it": 3.86}, "d_band_centre_of_the_bonded_atoms_when_clean_eV": -1.24, "largest_move_of_a_slab_atom_Å": 0.48, "wavenumbers_cm-1": "66 89 97 128 142 173 189 204 226 329 360 463 618 634 644 1184 1389 1391 2910 2976 2995", "poses_and_their_eV_above_it_on_the_structures_mesh": [["Al to 4 Al and 1 Ru; Cl to 1 Al; F to 1 Al", 0.0], ["Al to 1 Al; Cl to 1 Al; F to 1 Al", 0.49]], "structure_Å": "Al1 0.00 0.00 1.79; C2 -0.97 0.98 3.20; H3 -2.01 0.64 3.30; H4 -0.46 0.83 4.16; H5 -1.01 2.07 3.02; Cl6 0.19 -2.18 2.57; F7 1.80 0.40 1.99; Ru(s) -0.14 -0.05 -0.78; Al(s) -0.60 2.19 0.02; Al(s) 2.11 0.41 0.16; Al(s) -2.36 -0.48 0.03; Al(s) 0.29 -2.28 0.16"}, "run_times": ["a search for a fragment's poses with the learned potential PET-MAD (91 atoms): 238 s on 16 vCPUs (AMD EPYC).", "relaxations with a learned potential, and not DFT (91 atoms): 15 s on one shared H100.", "rev-vdW-DF2 relaxation of a slab, 5 runs (84 to 91 atoms): 28 to 254 s each on 16 vCPUs (AMD EPYC, Intel Xeon).", "rev-vdW-DF2 single point on a slab, with a search for lower electronic states, 3 runs (84 to 91 atoms): 16 to 831 s each on 16 vCPUs (AMD EPYC, Intel Xeon).", "r²SCAN+rVV10 single point on a slab, with a search for lower electronic states, 2 runs (84 to 91 atoms): 105 to 141 s each on 16 vCPUs (AMD EPYC).", "optB88-vdW single point on a slab, with a search for lower electronic states, 2 runs (84 to 91 atoms): 30 to 48 s each on 16 vCPUs (AMD EPYC).", "RPBE single point on a slab, with a search for lower electronic states, 2 runs (84 to 91 atoms): 25 to 80 s each on 16 vCPUs (AMD EPYC, Intel Xeon).", "rev-vdW-DF2 force constants of an adsorbate by finite differences in the DFT code, 2 runs (91 atoms): 229 to 341 s each on 16 vCPUs (AMD EPYC)."]}